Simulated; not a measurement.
{"material": "amorphous SiO₂/largely crystalline HfO₂ with an oxide layer of 75% Sr and 25% Ti", "family": "dipole layers between amorphous silica and largely crystalline hafnia", "design": {"dopant": "Ti", "codopant": "Sr", "share": 75}, "added_cations_1e14_per_cm2": {"Sr": 5.44, "Ti": 1.81}, "method": "Learned potentials made this structure. NEP89 quenched the two films, and PET-MAD relaxed them, and then, with every mass set to 25 u, melted the middle of the stack at 5000 K, held it at 3200 K for 4.5 ps, cooled it to 1400 K in 9 ps and then to 100 K, and relaxed it. r²SCAN at 500 eV (PAW, Γ point, dipole correction) then relaxed it for up to 12 steps, towards 0.12 eV/Å. Atoms tagged 0 stayed where the potentials put them, and those tagged 2 moved as one body. The undoped stacks' and crystalline oxides' values were calculated beforehand in the DFT code, with the same PAW files. A threshold shift is the vacuum step of a blank, which is the same stack with a layer of HfO₂, less this stack's.", "check_against_measurements": "This method missed its check: for six elements, differences between mean shifts were 0.32 V off, where 0.25 was allowed and predicting no change gives 0.44. That supports a large change's direction, and not its size. The other quantities are unchecked. Measured with Sr alone, in other stacks: the most negative of five caps of unknown dose (Kirsch et al., Applied Physics Letters, 2008), whose shifts were 0.25 to 0.6 V in size (Sivasubramani et al., VLSI Symposium 2007). Measured with Ti alone, in other stacks: about +0.25 V for 1 nm of its oxide (Maeng et al., Applied Physics Letters 96, 082905, 2010).", "limits": "There is no silicon channel, gate metal or fixed charge, and the layer was put at the interface by hand. The potentials have no explicit long-range electrostatics. PET-MAD's energies favour large dipoles more than r²SCAN's do, so it probably exaggerates differences between layers. The slab's free faces can set its gap. The melt's height is fixed by an assumed volume for each oxide, which the added thickness mostly repeats.", "note": "This is one small glass. Its step scatters from glass to glass by 0.6 to 1.2 V, depending on the layer, so only the mean of many is a prediction. A state's shares are as the DFT code divides it among the atoms, and another division would give other shares.", "zero_of_the_shifts": "The blank only adds HfO₂ to HfO₂, which should shift nothing, yet its vacuum step lies 0.26 ± 0.05 V from that of the stack with no layer, for an unknown cause. So the zero of these shifts is unsure by about that much, and those from the blank were mostly more negative than the measured ones.", "threshold_shift_of_all_cells_V": {"mean": -0.927, "standard_error": 0.08, "cells": 128, "mean_from_the_stack_with_no_layer": -0.662}, "r2SCAN": {"vacuum_step_hafnia_less_silica_eV": -0.024, "slab_gap_eV": 3.691, "highest_filled_state_shares": {"Si": 0.0, "O": 0.96, "Hf": 0.04, "Ti": 0.0, "Sr": 0.0}, "lowest_empty_state_shares": {"Si": 0.0, "O": 0.24, "Hf": 0.11, "Ti": 0.64, "Sr": 0.01}, "threshold_shift_V": -1.504, "largest_force_left_eV_per_angstrom": 0.089, "dopants": {"Sr": {"effective_coordination_number": 5.87, "oxygen_bond_angstrom": 2.571, "share_of_its_oxygens_on_Si": 0.38, "share_of_its_oxygens_on_Hf": 0.68}, "Ti": {"effective_coordination_number": 4.35, "oxygen_bond_angstrom": 1.86, "share_of_its_oxygens_on_Si": 0.11, "share_of_its_oxygens_on_Hf": 1.0}}, "Si_O_Si_bridges": 43, "oxygens_on_one_Si": 10, "O_O_bonds": 0}, "structure_from_the_learned_potentials": {"cell_angstrom": [10.5, 10.5, 29.0], "elements": "Si O O O O O O O O O Si O Si O O Si Si Si O O O O Si O O O O O Si O O Si O O O Si Si O O O O O O O O Si O Si O O Si Si Si O Si Si Si Si O O Si O O Si O O O Si O O Si O O O Hf Hf Hf O O Hf Hf O O O O Hf O O O Hf O O Hf O O O Hf O O Hf Hf Hf O Hf O O O O Hf O Hf O O O Hf Hf O O O O Hf O Hf O Hf O O O O Hf O O O O O O O Hf O O O O Hf Hf O Ti Ti Sr O Sr O Sr Sr Sr O O O O O Sr O O", "tags": "101111111000101100001001001001001111110001001000101111111000110011000111211211111111222211121212121221211221222221112122212122121222112111211222111111111111111111", "positions_angstrom": [[6.368, 3.908, 11.613], [1.604, 3.578, 8.614], [8.874, 1.712, 9.564], [9.941, 3.952, 10.134], [0.012, 0.334, 15.34], [8.182, 9.738, 9.894], [6.789, 0.322, 11.944], [6.045, 4.61, 10.198], [5.695, 8.997, 10.43], [5.848, 6.997, 8.976], [1.526, 3.075, 7.08], [8.261, 9.441, 5.349], [9.163, 2.722, 10.765], [1.726, 1.472, 7.015], [9.986, 6.839, 11.695], [10.065, 7.037, 10.065], [8.939, 3.014, 5.996], [4.393, 4.19, 7.022], [9.164, 0.213, 7.472], [5.529, 4.785, 5.964], [4.408, 0.574, 10.837], [5.599, 0.946, 6.178], [9.341, 0.075, 5.855], [0.597, 10.031, 12.351], [7.541, 5.536, 7.534], [2.897, 3.779, 6.417], [4.792, 0.737, 13.663], [0.413, 10.182, 5.593], [8.28, 0.438, 8.793], [1.8, 4.523, 11.205], [4.138, 5.215, 8.255], [7.196, 8.347, 5.982], [0.637, 6.02, 9.412], [8.182, 6.205, 13.534], [1.128, 0.524, 9.987], [0.952, 0.905, 11.597], [1.444, 9.538, 9.431], [6.081, 4.884, 12.917], [1.435, 9.415, 7.833], [3.192, 10.084, 5.945], [8.231, 4.339, 5.292], [10.069, 1.85, 11.812], [5.116, 2.912, 7.718], [6.744, 0.899, 8.508], [8.541, 6.891, 9.6], [7.1, 5.345, 5.974], [7.702, 2.66, 7.019], [7.386, 6.855, 8.478], [2.943, 9.074, 9.996], [7.171, 6.848, 5.294], [0.976, 4.445, 9.862], [4.952, 5.741, 9.593], [5.276, 1.04, 12.161], [7.865, 3.275, 11.582], [4.417, 9.817, 9.795], [8.999, 7.422, 12.858], [7.104, 9.447, 11.073], [1.708, 10.411, 6.576], [7.702, 8.119, 7.511], [9.097, 1.572, 5.204], [6.066, 4.012, 16.6], [1.565, 3.261, 15.009], [4.488, 10.1, 8.174], [6.295, 1.896, 7.316], [0.345, 8.456, 9.926], [2.186, 1.591, 12.314], [5.653, 8.899, 5.999], [4.717, 10.113, 6.565], [10.487, 3.394, 6.506], [5.358, 2.666, 11.955], [6.782, 5.699, 14.144], [4.073, 6.179, 10.794], [4.676, 5.956, 23.796], [0.883, 6.01, 20.207], [1.513, 4.184, 19.354], [6.115, 9.459, 22.269], [5.118, 0.746, 15.993], [6.325, 7.72, 17.916], [0.282, 5.782, 15.721], [1.96, 7.402, 19.179], [5.159, 7.711, 19.562], [6.021, 9.528, 20.181], [5.867, 2.466, 20.125], [9.82, 4.545, 18.759], [2.234, 5.958, 23.745], [0.864, 2.458, 22.264], [9.926, 9.458, 23.796], [5.0, 0.709, 21.978], [5.607, 2.664, 15.861], [6.85, 0.786, 19.536], [3.481, 8.055, 13.316], [10.249, 7.708, 21.981], [3.745, 7.453, 15.056], [5.001, 7.707, 21.983], [0.797, 9.479, 20.173], [10.25, 4.209, 21.98], [0.164, 7.708, 16.0], [2.234, 2.458, 23.737], [9.812, 8.17, 14.003], [8.78, 4.206, 23.373], [6.117, 2.458, 22.274], [5.016, 4.41, 19.38], [9.926, 5.957, 23.796], [6.739, 8.408, 16.171], [3.49, 8.726, 19.045], [5.0, 4.206, 21.982], [2.276, 0.705, 21.782], [8.594, 2.043, 19.585], [0.865, 5.959, 22.27], [2.234, 9.461, 23.742], [3.528, 4.205, 23.37], [7.485, 2.46, 23.752], [7.528, 4.203, 21.789], [2.018, 8.288, 15.636], [1.266, 1.745, 16.282], [9.072, 0.139, 16.799], [7.528, 0.713, 21.789], [0.849, 2.305, 20.103], [7.527, 7.707, 21.788], [4.675, 9.457, 23.793], [3.528, 0.706, 23.368], [8.531, 10.231, 18.742], [6.114, 5.956, 22.272], [6.256, 5.979, 20.118], [3.529, 7.706, 23.371], [7.485, 9.461, 23.742], [3.083, 5.542, 15.054], [2.278, 4.209, 21.783], [0.372, 7.789, 17.99], [8.779, 7.707, 23.372], [9.928, 2.456, 23.793], [10.249, 0.707, 21.978], [4.858, 9.125, 15.837], [7.009, 3.84, 17.954], [4.675, 2.455, 23.796], [3.353, 3.358, 19.405], [5.998, 7.023, 14.749], [10.248, 0.606, 19.708], [7.485, 5.959, 23.745], [1.39, 3.298, 17.506], [0.452, 0.585, 17.873], [2.277, 7.707, 21.787], [0.865, 9.458, 22.268], [8.78, 0.707, 23.372], [3.786, 6.171, 19.656], [1.743, 4.82, 16.177], [8.744, 3.263, 18.242], [3.032, 3.669, 13.037], [6.96, 4.812, 15.479], [2.209, 7.074, 11.59], [7.206, 10.444, 15.785], [9.054, 0.1, 13.42], [2.452, 10.188, 13.911], [8.936, 6.778, 19.645], [4.87, 4.774, 17.366], [7.89, 8.49, 12.159], [5.61, 0.706, 17.956], [8.778, 8.544, 16.416], [2.032, 5.696, 17.861], [3.381, 0.793, 19.555], [9.097, 2.188, 16.795], [3.082, 0.952, 16.171]]}, "structure_after_r2SCAN": {"cell_angstrom": [10.5, 10.5, 29.0], "elements": "Si O O O O O O O O O Si O Si O O Si Si Si O O O O Si O O O O O Si O O Si O O O Si Si O O O O O O O O Si O Si O O Si Si Si O Si Si Si Si O O Si O O Si O O O Si O O Si O O O Hf Hf Hf O O Hf Hf O O O O Hf O O O Hf O O Hf O O O Hf O O Hf Hf Hf O Hf O O O O Hf O Hf O O O Hf Hf O O O O Hf O Hf O Hf O O O O Hf O O O O O O O Hf O O O O Hf Hf O Ti Ti Sr O Sr O Sr Sr Sr O O O O O Sr O O", "tags": "101111111000101100001001001001001111110001001000101111111000110011000111211211111111222211121212121221211221222221112122212122121222112111211222111111111111111111", "positions_angstrom": [[6.395, 3.912, 11.551], [1.604, 3.578, 8.614], [8.878, 1.713, 9.552], [9.933, 3.982, 10.074], [0.002, 0.371, 15.148], [8.173, 9.719, 9.858], [6.788, 0.314, 11.87], [6.088, 4.61, 10.13], [5.665, 8.97, 10.416], [5.848, 6.997, 8.976], [1.526, 3.075, 7.08], [8.261, 9.441, 5.349], [9.186, 2.745, 10.731], [1.726, 1.472, 7.015], [10.014, 6.806, 11.623], [10.083, 7.036, 10.005], [8.939, 3.014, 5.996], [4.393, 4.19, 7.022], [9.164, 0.213, 7.472], [5.529, 4.785, 5.964], [4.412, 0.59, 10.762], [5.599, 0.946, 6.178], [9.341, 0.075, 5.855], [0.632, 10.054, 12.233], [7.541, 5.536, 7.534], [2.897, 3.779, 6.417], [4.782, 0.76, 13.555], [0.413, 10.182, 5.593], [8.28, 0.438, 8.793], [1.786, 4.561, 11.169], [4.138, 5.215, 8.255], [7.196, 8.347, 5.982], [0.651, 6.033, 9.33], [8.211, 6.182, 13.419], [1.142, 0.558, 9.907], [0.994, 0.943, 11.518], [1.44, 9.546, 9.427], [6.08, 4.896, 12.829], [1.435, 9.415, 7.833], [3.192, 10.084, 5.945], [8.231, 4.339, 5.292], [10.12, 1.891, 11.757], [5.116, 2.912, 7.718], [6.744, 0.899, 8.508], [8.549, 6.878, 9.578], [7.1, 5.345, 5.974], [7.702, 2.66, 7.019], [7.386, 6.855, 8.478], [2.93, 9.068, 9.993], [7.171, 6.848, 5.294], [0.97, 4.472, 9.828], [4.964, 5.731, 9.587], [5.286, 1.053, 12.068], [7.893, 3.287, 11.553], [4.402, 9.8, 9.78], [9.012, 7.408, 12.759], [7.083, 9.424, 11.026], [1.708, 10.411, 6.576], [7.702, 8.119, 7.511], [9.097, 1.572, 5.204], [5.985, 4.072, 16.403], [1.492, 3.329, 14.783], [4.488, 10.1, 8.174], [6.295, 1.896, 7.316], [0.323, 8.472, 9.891], [2.24, 1.615, 12.213], [5.653, 8.899, 5.999], [4.717, 10.113, 6.565], [10.487, 3.394, 6.506], [5.389, 2.669, 11.856], [6.797, 5.73, 14.032], [4.093, 6.136, 10.804], [4.575, 6.051, 23.543], [0.788, 6.1, 19.957], [1.428, 4.286, 19.115], [6.013, 9.554, 22.016], [5.083, 0.823, 15.792], [6.315, 7.829, 17.718], [0.203, 5.851, 15.492], [1.899, 7.511, 18.994], [5.086, 7.811, 19.332], [5.935, 9.633, 19.932], [5.766, 2.546, 19.889], [9.721, 4.661, 18.473], [2.133, 6.053, 23.492], [0.763, 2.553, 22.011], [9.825, 9.553, 23.543], [4.899, 0.804, 21.725], [5.473, 2.777, 15.606], [6.795, 0.887, 19.316], [3.511, 8.112, 13.211], [10.148, 7.803, 21.728], [3.742, 7.468, 14.934], [4.9, 7.802, 21.729], [0.72, 9.561, 19.923], [10.149, 4.304, 21.727], [0.144, 7.766, 15.836], [2.133, 2.553, 23.484], [9.833, 8.21, 13.849], [8.679, 4.301, 23.12], [6.016, 2.553, 22.021], [4.954, 4.49, 19.154], [9.825, 6.052, 23.542], [6.708, 8.498, 15.97], [3.43, 8.823, 18.785], [4.899, 4.302, 21.728], [2.174, 0.8, 21.529], [8.533, 2.144, 19.352], [0.764, 6.054, 22.017], [2.133, 9.556, 23.489], [3.427, 4.3, 23.117], [7.384, 2.556, 23.499], [7.427, 4.298, 21.536], [2.016, 8.309, 15.502], [1.217, 1.831, 16.062], [9.04, 0.214, 16.596], [7.426, 0.808, 21.536], [0.76, 2.421, 19.854], [7.426, 7.802, 21.535], [4.574, 9.552, 23.54], [3.427, 0.801, 23.114], [8.481, 10.319, 18.532], [6.013, 6.052, 22.018], [6.163, 6.069, 19.866], [3.428, 7.801, 23.118], [7.384, 9.556, 23.489], [3.034, 5.586, 14.824], [2.177, 4.304, 21.53], [0.275, 7.858, 17.809], [8.678, 7.802, 23.119], [9.827, 2.551, 23.54], [10.148, 0.802, 21.725], [4.823, 9.191, 15.654], [6.873, 3.807, 17.769], [4.574, 2.55, 23.543], [3.274, 3.471, 19.124], [6.001, 7.056, 14.59], [10.183, 0.705, 19.48], [7.384, 6.054, 23.491], [1.306, 3.398, 17.269], [0.401, 0.692, 17.658], [2.176, 7.802, 21.534], [0.764, 9.553, 22.015], [8.679, 0.802, 23.119], [3.695, 6.281, 19.423], [1.665, 4.89, 15.957], [8.667, 3.348, 17.996], [3.095, 3.691, 12.965], [6.989, 4.846, 15.36], [2.203, 7.043, 11.593], [7.172, 10.539, 15.571], [9.054, 0.103, 13.27], [2.451, 10.2, 13.83], [8.846, 6.941, 19.358], [4.827, 4.925, 17.129], [7.879, 8.454, 12.079], [5.563, 0.808, 17.73], [8.743, 8.628, 16.196], [1.959, 5.801, 17.61], [3.324, 0.9, 19.311], [9.027, 2.256, 16.558], [3.038, 1.042, 15.971]]}, "run_times": ["melt and quench of 2 cells with the learned potential PET-MAD, 64 runs (162 atoms): 2,042 to 5,028 s each on 4 vCPUs (AMD EPYC, Intel Xeon).", "r²SCAN relaxation, 128 runs (162 atoms): 118 to 1,230 s each on 16 vCPUs (AMD EPYC, Intel Xeon).", "HSE06 single point, 4 runs (162 atoms): 370 to 527 s each on 16 vCPUs (AMD EPYC)."]}